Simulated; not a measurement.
{"formula": "KEuMo2O8", "space_group": "P-1", "property": "phonon spectrum", "method": {"name": "harmonic phonons by finite displacements in r²SCAN", "program": "The DFT code for the forces and phonopy 4.13 for the interpolation, with our own scripts for the force constants and sums", "known_error": "In our tests of r²SCAN on magnetic insulators, mostly with a U, the highest optical frequency at Γ, without any longitudinal shift, was typically 1% from the measured one and at worst 35% (17 crystals), and the entropy, which lacks the spins' part, up to 22% too low (4)."}, "notes": ["The force constants are from frozen waves at 8 distinct wavevectors, on a superlattice that is at least 10 Å across.", "The LO–TO splitting is from Born charges and ε∞ found by perturbation theory with PBEsol+U, on the crystal as relaxed in PBEsol+U, with a U of 8.8 eV on Eu and 4.38 eV on Mo, so the longitudinal modes and the highest frequency are less sure than the rest.", "The optical frequencies at Γ are without the shift of the longitudinal modes.", "The sums over the modes are given whether or not the crystal survives to each temperature, and leave out anharmonicity, thermal expansion and the spins' part.", "An instability between the calculated wavevectors could be missed, as could a weak one to a uniform strain.", "The Debye temperature is that of a Debye spectrum with the same mean frequency, and can lie far from the usual one, which rests on the sound waves.", "The dispersion's lines are in the reciprocal axes of the conventional cell, and run from Γ up to the wave that doubles the primitive cell. A point with * is interpolated, which is least sure for the lowest branches, and can make a real mode imaginary. At ζ = 0 the longitudinal modes have their shift for that direction.", "Wavevectors q are in the reciprocal axes of the conventional cell.", "The remaining notes are on the crystal's structure and ground state.", "r²SCAN puts Eu's filled 4f levels too high, which narrows the gap of a compound of divalent Eu or closes it, and its volume can be 5% too small. It also binds trivalent Eu too weakly, by about 0.6 eV for each Eu atom beyond its usual error, in our test against measurement.", "Beside the open 4f shell of trivalent Ce, Eu or Yb, the gap in r²SCAN usually opens at the 4f levels, and was 4 to 8 times too narrow in our tests on five oxides.", "r²SCAN can choose the wrong magnetic order, or give one to a crystal that really has none."], "caution": "The crystal's structure or ground state is in some doubt; see the notes after the results.", "structure": {"cell": {"a": 5.313, "b": 6.917, "c": 10.684, "alpha": 75.92, "beta": 76.66, "gamma": 67.43}, "sites": [["K", "2i", 0.1175, 0.1941, 0.0555], ["Eu", "2i", 0.1217, 0.6858, 0.5629], ["Mo", "2i", 0.3641, 0.5619, 0.2156], ["Mo", "2i", 0.3862, 0.0699, 0.671], ["O", "2i", 0.1163, 0.5626, 0.3702], ["O", "2i", 0.1697, 0.0885, 0.8177], ["O", "2i", 0.2076, 0.014, 0.5657], ["O", "2i", 0.2501, 0.5025, 0.096], ["O", "2i", 0.303, 0.1432, 0.3039], ["O", "2i", 0.3052, 0.6295, 0.7528], ["O", "2i", 0.4108, 0.8039, 0.1542], ["O", "2i", 0.4584, 0.3125, 0.5887]], "relaxed_in": "r²SCAN", "starting_structure": "a calculated one from the Materials Project"}, "values": {"has_imaginary_modes": false, "highest_frequency_cm-1": 973, "optical_frequencies_at_gamma_cm-1": [58, 69, 82, 97, 101, 105, 108, 113, 114, 121, 129, 131, 132, 135, 140, 142, 147, 148, 152, 155, 156, 162, 162, 170, 185, 188, 206, 207, 219, 241, 246, 247, 253, 273, 277, 296, 301, 302, 321, 333, 337, 352, 357, 368, 377, 378, 393, 397, 401, 403, 408, 417, 447, 667, 679, 704, 716, 753, 757, 780, 797, 843, 857, 900, 907, 940, 946, 947, 970], "highest_longitudinal_frequency_at_gamma_cm-1": 972, "frequencies_at_zone_boundary_cm-1": {"q = (0, 0, 1/2)": [25, 34, 47, 48, 60, 70, 100, 101, 106, 108, 113, 114, 126, 126, 127, 134, 136, 139, 142, 143, 147, 150, 155, 162, 172, 173, 183, 184, 195, 200, 209, 216, 237, 247, 252, 254, 274, 276, 297, 301, 304, 319, 333, 350, 353, 356, 364, 377, 377, 394, 398, 402, 404, 407, 416, 447, 677, 683, 704, 716, 758, 771, 795, 797, 855, 858, 900, 907, 944, 946, 969, 973], "q = (0, 1/2, 1/2)": [44, 59, 68, 69, 72, 80, 83, 93, 102, 102, 107, 114, 119, 127, 128, 130, 134, 140, 142, 145, 148, 150, 157, 163, 169, 171, 177, 180, 185, 195, 197, 203, 211, 237, 239, 252, 288, 302, 303, 308, 325, 326, 330, 349, 360, 369, 370, 375, 390, 390, 398, 399, 407, 410, 413, 434, 670, 701, 712, 717, 738, 748, 807, 820, 858, 866, 916, 918, 948, 949, 951, 957], "q = (0, 1/2, 0)": [45, 60, 60, 70, 76, 83, 90, 97, 98, 103, 109, 114, 115, 125, 129, 129, 135, 138, 138, 142, 147, 152, 158, 163, 166, 168, 182, 187, 189, 194, 196, 201, 218, 229, 239, 249, 296, 302, 304, 310, 314, 327, 333, 349, 366, 371, 371, 375, 386, 389, 398, 399, 406, 409, 413, 434, 664, 704, 705, 720, 738, 753, 809, 819, 857, 868, 919, 920, 940, 949, 953, 956], "q = (1/2, 1/2, 0)": [53, 69, 77, 81, 87, 88, 95, 96, 103, 108, 112, 113, 122, 122, 125, 126, 140, 141, 146, 148, 150, 153, 161, 164, 173, 174, 182, 194, 196, 204, 217, 220, 222, 228, 233, 237, 278, 294, 304, 305, 316, 324, 345, 349, 357, 366, 370, 371, 377, 383, 389, 399, 401, 406, 418, 422, 675, 677, 721, 740, 742, 775, 792, 806, 848, 861, 907, 929, 946, 946, 949, 952], "q = (1/2, 1/2, 1/2)": [57, 63, 71, 77, 81, 92, 94, 98, 105, 111, 114, 115, 121, 122, 129, 129, 134, 140, 142, 147, 151, 160, 166, 168, 170, 171, 179, 193, 199, 207, 213, 217, 222, 229, 229, 243, 276, 296, 298, 306, 316, 332, 342, 349, 358, 359, 371, 372, 380, 382, 391, 399, 401, 407, 419, 423, 667, 677, 724, 740, 744, 772, 795, 804, 852, 858, 906, 930, 940, 948, 952, 953], "q = (1/2, 0, 0)": [58, 60, 83, 84, 87, 90, 94, 98, 101, 105, 108, 114, 116, 124, 125, 132, 134, 139, 147, 150, 154, 158, 162, 168, 173, 176, 185, 186, 189, 200, 205, 223, 223, 233, 234, 252, 278, 282, 301, 311, 315, 333, 343, 345, 356, 362, 367, 369, 378, 381, 398, 398, 401, 408, 416, 430, 675, 688, 703, 720, 756, 774, 798, 803, 854, 872, 909, 912, 946, 946, 951, 955], "q = (1/2, 0, 1/2)": [61, 65, 78, 78, 85, 87, 98, 98, 99, 106, 110, 120, 120, 121, 123, 129, 140, 141, 146, 147, 150, 158, 159, 170, 172, 177, 186, 188, 191, 195, 215, 221, 224, 226, 239, 252, 276, 278, 303, 311, 319, 328, 342, 345, 358, 363, 363, 368, 380, 383, 398, 398, 404, 408, 415, 430, 666, 688, 701, 727, 758, 777, 789, 807, 858, 872, 909, 910, 940, 949, 952, 956]}, "dispersion_cm-1": {"(ζ, 0, 0)": {"ζ = 0": [0, 0, 0, 58, 69, 82, 97, 101, 105, 108, 113, 115, 122, 131, 131, 132, 138, 140, 142, 147, 152, 155, 156, 160, 162, 170, 179, 185, 198, 206, 208, 219, 241, 247, 250, 253, 275, 277, 301, 302, 316, 321, 333, 337, 352, 360, 369, 378, 382, 393, 397, 401, 403, 408, 420, 447, 679, 698, 704, 716, 757, 758, 797, 818, 857, 867, 907, 912, 946, 946, 951, 970], "ζ = 1/4*": [38, 44, 64, 66, 75, 79, 93, 100, 102, 106, 116, 121, 123, 125, 129, 132, 136, 138, 146, 150, 152, 154, 159, 165, 170, 174, 178, 180, 195, 201, 210, 225, 235, 238, 243, 248, 278, 281, 298, 306, 308, 329, 343, 346, 353, 362, 370, 375, 379, 389, 391, 398, 402, 409, 416, 437, 677, 688, 709, 723, 745, 765, 808, 821, 845, 870, 907, 912, 945, 947, 950, 962], "ζ = 1/2": [58, 60, 83, 84, 87, 90, 94, 98, 101, 105, 108, 114, 116, 124, 125, 132, 134, 139, 147, 150, 154, 158, 162, 168, 173, 176, 185, 186, 189, 200, 205, 223, 223, 233, 234, 252, 278, 282, 301, 311, 315, 333, 343, 345, 356, 362, 367, 369, 378, 381, 398, 398, 401, 408, 416, 430, 675, 688, 703, 720, 756, 774, 798, 803, 854, 872, 909, 912, 946, 946, 951, 955]}, "(0, ζ, 0)": {"ζ = 0": [0, 0, 0, 58, 69, 82, 98, 101, 105, 108, 113, 116, 122, 130, 131, 132, 140, 140, 142, 147, 149, 152, 156, 156, 162, 170, 176, 185, 190, 206, 212, 219, 241, 247, 253, 253, 277, 292, 297, 301, 302, 321, 333, 343, 352, 357, 369, 378, 378, 393, 397, 401, 403, 410, 425, 449, 667, 704, 706, 716, 757, 759, 797, 807, 857, 868, 907, 923, 940, 946, 949, 970], "ζ = 1/4*": [28, 32, 54, 64, 72, 77, 91, 96, 105, 108, 109, 117, 119, 124, 131, 132, 136, 138, 142, 146, 147, 152, 157, 162, 164, 169, 177, 181, 192, 201, 203, 215, 224, 234, 247, 250, 292, 294, 298, 305, 313, 329, 336, 341, 355, 366, 373, 375, 383, 391, 396, 398, 403, 412, 420, 442, 666, 704, 706, 716, 746, 756, 804, 814, 857, 868, 911, 923, 940, 948, 949, 965], "ζ = 1/2": [45, 60, 60, 70, 76, 83, 90, 97, 98, 103, 109, 114, 115, 125, 129, 129, 135, 138, 138, 142, 147, 152, 158, 163, 166, 168, 182, 187, 189, 194, 196, 201, 218, 229, 239, 249, 296, 302, 304, 310, 314, 327, 333, 349, 366, 371, 371, 375, 386, 389, 398, 399, 406, 409, 413, 434, 664, 704, 705, 720, 738, 753, 809, 819, 857, 868, 919, 920, 940, 949, 953, 956]}, "(0, 0, ζ)": {"ζ = 0": [0, 0, 0, 59, 69, 82, 97, 101, 105, 108, 113, 114, 121, 131, 131, 132, 139, 140, 142, 147, 148, 154, 156, 159, 162, 170, 179, 185, 194, 206, 210, 219, 241, 246, 249, 253, 275, 277, 297, 301, 305, 321, 333, 346, 352, 357, 369, 377, 378, 393, 397, 401, 403, 409, 418, 447, 677, 681, 704, 716, 757, 773, 794, 797, 857, 859, 901, 907, 944, 946, 970, 972], "ζ = 1/4*": [16, 21, 31, 54, 69, 72, 99, 103, 106, 108, 111, 115, 123, 128, 129, 133, 136, 140, 141, 146, 149, 151, 155, 161, 167, 172, 182, 183, 195, 204, 209, 218, 238, 248, 250, 254, 274, 277, 297, 301, 305, 320, 333, 348, 351, 357, 367, 377, 378, 393, 397, 402, 403, 408, 417, 447, 677, 682, 704, 716, 757, 772, 794, 797, 856, 859, 900, 907, 944, 946, 969, 973], "ζ = 1/2": [25, 34, 47, 48, 60, 70, 100, 101, 106, 108, 113, 114, 126, 126, 127, 134, 136, 139, 142, 143, 147, 150, 155, 162, 172, 173, 183, 184, 195, 200, 209, 216, 237, 247, 252, 254, 274, 276, 297, 301, 304, 319, 333, 350, 353, 356, 364, 377, 377, 394, 398, 402, 404, 407, 416, 447, 677, 683, 704, 716, 758, 771, 795, 797, 855, 858, 900, 907, 944, 946, 969, 973]}}, "density_of_states": {"bin_width_cm-1": 50, "percent_of_modes": [2, 9, 18, 13, 8, 4, 8, 11, 6, 0, 0, 0, 0, 3, 4, 3, 2, 2, 6, 3]}, "mean_frequency_cm-1": 356, "mean_frequency_by_element_cm-1": {"K": 136, "Eu": 124, "Mo": 282, "O": 431}, "debye_temperature_of_the_mean_frequency_K": 683, "widest_gap_cm-1": 213, "branch_groups": [{"branches": 36, "range_cm-1": [0, 256], "kinetic_energy_percent": {"O": 44, "Mo": 24, "K": 16, "Eu": 16}}, {"branches": 20, "range_cm-1": [271, 450], "kinetic_energy_percent": {"O": 94}}, {"branches": 10, "range_cm-1": [663, 891], "kinetic_energy_percent": {"O": 83, "Mo": 17}}, {"branches": 6, "range_cm-1": [899, 973], "kinetic_energy_percent": {"O": 88, "Mo": 12}}], "zero_point_energy_meV_per_atom": 66.2, "vibrational_free_energy_meV_per_atom": {"50 K": 66, "100 K": 64, "200 K": 52, "298 K": 32, "600 K": -65, "1000 K": -248}, "vibrational_entropy_J_per_K_mol_atoms": {"50 K": 2.1, "100 K": 6.9, "200 K": 15.9, "298 K": 22.9, "600 K": 37.7, "1000 K": 49.7}, "isochoric_heat_capacity_J_per_K_mol_atoms": {"50 K": 4.3, "100 K": 9.9, "200 K": 15.9, "298 K": 19.1, "600 K": 22.9, "1000 K": 24.1}, "isochoric_specific_heat_at_298_K_J_per_g_K": 0.448, "mean_on_site_force_constant_N_per_m": {"K": 47, "Eu": 172, "Mo": 899, "O": 245}, "rms_displacement_along_one_axis_at_298_K_Å": {"K": 0.123, "Eu": 0.083, "Mo": 0.088, "O": 0.112}, "rms_displacement_along_one_axis_at_0_K_Å": {"K": 0.06, "Eu": 0.033, "Mo": 0.037, "O": 0.063}, "rms_displacement_by_axis_at_298_K_Å": {"K": {"a": 0.139, "b": 0.118, "c": 0.116}, "Eu": {"a": 0.081, "b": 0.08, "c": 0.088}, "Mo": {"a": 0.083, "b": 0.094, "c": 0.09}, "O": {"a": 0.11, "b": 0.114, "c": 0.115}}}, "ground_state": {"method": "r²SCAN", "program": "dft", "energy_above_hull_meV_per_atom": 0, "magnetic_order": "ferromagnetic", "kind_of_order_is_decided_in_this_method": false}, "notes_on_the_results": {"notes": ["The zone's boundary is listed only where a wave doubles the cell. The softest mode there has 39% of its kinetic energy on Eu, 37% on Mo and 23% on O, and moves the atoms mostly along b.", "The forces are those of its calculated ferromagnetic order at 0 K.", "The remaining notes are on the crystal's structure and ground state.", "Its Eu has a moment of about 6 μB, which marks it as trivalent, or nearly so. The real trivalent ion has no moment in its ground state, since its orbital moment, which is left out here, cancels its spin. r²SCAN also puts its one empty majority-spin 4f level at or just above the Fermi level, which closes any real gap or makes it far too narrow.", "The magnetic order is undecided, since the lowest states are too close to rank with confidence."]}, "run_times": {"this_property": ["r²SCAN single point, 334 runs (spin-polarised): from 49 s (24 atoms, 192 k-points) to 12 min (48 atoms, 96 k-points) on 16 vCPUs, summing to 24 h.", "PBEsol+U single point, 4 runs (24 atoms, spin-polarised): from 29 s (18 k-points, light settings) to 95 s (30 k-points) on 4 vCPUs (Intel Xeon), summing to 4.0 min.", "PBEsol+U single point (24 atoms, 126 k-points, spin-polarised): 30 s on 16 vCPUs (AMD EPYC).", "PBEsol+U search for the lowest filling of the orbitals, 2 runs (24 atoms, 12 k-points, spin-polarised, light settings): 81 s to 4.2 min each on 4 vCPUs (Intel Xeon).", "PBEsol+U relaxation (24 atoms, 30 k-points, spin-polarised, 7 steps): 57 s on 16 vCPUs (Intel Xeon).", "PBEsol+U single point with band energies, 2 runs (24 atoms, 126 k-points, spin-polarised): 40 s (bands at 116 k-points) and 46 s (bands at 29 k-points) on 16 vCPUs.", "PBEsol+U DFPT permittivity and Born charges with their ground state (24 atoms, 48 k-points, 96-point k-mesh for the field's response in a reduced basis, spin-polarised): 7.8 min on 16 vCPUs (Intel Xeon).", "phonopy, phonon spectrum and thermal properties from given force constants (24 atoms): 11 s on 4 vCPUs (AMD EPYC).", "phonopy, phonon density of states from given force constants (24 atoms): 6 s on 4 vCPUs (AMD EPYC).", "phonopy, phonon dispersion from given force constants (24 atoms): 2 s on 4 vCPUs (AMD EPYC).", "Together these used 381 vCPU-hours."]}}